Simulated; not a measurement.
{"formula": "Ba3Pt2In", "space_group": "P2_1/c", "property": "orbital make-up of the electronic states", "method": {"name": "r²SCAN, with Löwdin's projections of the states", "program": "our DFT code", "known_error": "In our tests on 61 crystals, our DFT code and VASP agreed within 0.05 eV on a centre and 1 point on a share nine times in ten, but another choice of orbitals often changes a share by 10 to 60% of itself, and typically moves a centre by 0.1 eV, or by 0.3 for an early metal's d and 0.7 for a metal's p."}, "notes": ["Our DFT code projects the states on free atoms' orbitals, made orthogonal by Löwdin's method, and our own script averages over energy, so counts and shares are approximate.", "A shell's centre is the mean energy of the middle 80% of its filled states, over all its element's atoms, and its marks are the means around their 10% and 90% points. Its count includes its share of the bonds, so a formally empty shell has one too.", "Energies are from the Fermi level, and states are counted down to −12 eV, or −17 for Ba 5p, In 5s and In 5p. A shell may have gaps between its marks, so its centre is a mean and needn't be a level. Weight in a distant band can pull a mark far out, and the centre too.", "Densities of states are of both spins, and are converged to about 5%, except beside narrow peaks and in dips. Those at the Fermi level are averaged over about 0.1 eV, so beside a steep edge they take in its tail.", "The rest of the states lies in shells that aren't named, such as most elements' outer s, or in no orbital, as between the atoms. Most metals' empty p shells aren't projected on, so their neighbours' counts and shares take in part of that weight.", "The empty d shell of Ba is projected on for the shares, and not for the counts.", "The d shell of Ba is wide enough to take in part of the neighbours' states, so its weight at the Fermi level can be too high.", "These states are calculated without spin–orbit coupling, which would split Ba 5p, In 5p and Pt 5d."], "structure": {"cell": {"a": 9.635, "b": 8.981, "c": 12.527, "beta": 129.87}, "sites": [["Ba", "4e", 0.2115, 0.1898, 0.1524], ["Ba", "4e", 0.2367, 0.5159, 0.9565], ["Ba", "4e", 0.2555, 0.5289, 0.4019], ["Pt", "4e", -0.0136, 0.2236, 0.8148], ["Pt", "4e", 0.4651, 0.492, 0.2727], ["In", "4e", 0.3302, 0.7215, 0.7252]], "relaxed_in": "r²SCAN", "starting_structure": "a calculated one from the Alexandria database"}, "values": {"filled_shells": {"Ba 5p": {"electrons_per_atom": 6.0, "centre_eV": -14.16, "lower_mark_eV": -14.5, "upper_mark_eV": -13.7}, "Pt 5d": {"electrons_per_atom": 9.4, "centre_eV": -2.95, "lower_mark_eV": -3.4, "upper_mark_eV": -2.6}, "In 5s": {"electrons_per_atom": 1.5, "centre_eV": -5.53, "lower_mark_eV": -6.6, "upper_mark_eV": -1.6}, "In 5p": {"electrons_per_atom": 2.7, "centre_eV": -2.03, "lower_mark_eV": -4.9, "upper_mark_eV": -0.2}}, "states_at_the_fermi_level_per_eV_per_atom": 0.57, "mean_states_per_eV_per_atom_in_ranges_from_the_fermi_level": {"−1.5 to 0 eV": 0.43, "−0.3 to 0 eV": 0.48, "0 to 0.3 eV": 0.62, "0 to 1.5 eV": 0.77}, "shares_at_the_fermi_level_percent": {"Ba 5d": 44, "In 5p": 29, "Pt 5d": 9, "In 5s": 1, "the rest": 17}, "states_at_the_fermi_level_per_eV_per_atom_of_its_element": {"Ba 5d": 0.5, "Pt 5d": 0.15, "In 5s": 0.022, "In 5p": 1.0}}, "ground_state": {"method": "r²SCAN", "program": "our DFT code", "energy_above_hull_meV_per_atom": 38, "magnetic_order": "none"}, "notes_on_the_results": {"notes": ["Within 1.5 eV of the Fermi level the density of states, per eV and atom and averaged over about 0.1 eV, is highest (0.97) at +1.15 eV. Within 1.5 eV of the Fermi level it is lowest (0.27) at the lower end of that range."]}, "run_times": {"this_property": ["Our DFT code, r²SCAN single point with density of states, 2 runs (24 atoms, 4×4×4 k-mesh, 392-point k-mesh for the density of states): 4.8 to 6.2 min each on 16 vCPUs (Intel Xeon).", "Of these, the runs added for the analysis of the shells (methods run: r²SCAN) used 77 vCPU-minutes.", "Of these, the runs added for the analysis of the Fermi level (methods run: r²SCAN) used 1.7 vCPU-hours.", "A calculation may also rest on runs that weren't added for it."]}}